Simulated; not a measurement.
{"formula": "MgCd4Te5", "space_group": "I-4m2", "property": "point defect", "of": {"defect": "Cd vacancy", "site": ["Cd", "4e", 0, 0, 0.1997]}, "method": {"name": "HSE06 supercell at one k-point, with the atoms held where r²SCAN+rVV10 left them after a search in PBEsol, and corrected for its size", "program": "VASP 6.6.1, with our DFT code for the band gap and the permittivities, and pydefect 0.10.1 for the correction", "known_error": "This sort of defect wasn't checked systematically, but donors' levels deeper than 0.1 eV were 0.3 eV from measured ones on average, and anion vacancies' 0.5 eV; it binds localised holes less deeply than our study in r²SCAN, by up to 2 eV in the widest gaps."}, "notes": ["Charges from +4 to −2 were calculated, in a supercell of 50 atoms whose images lie 10.3 Å apart. There, at one mean-value k-point, away from Γ, VASP relaxed 36 defect structures with PBEsol, and then, with r²SCAN+rVV10, the best at each charge that the defect held. A relaxation stops, often at its first step in the second functional, once it is predicted to gain under 4 meV more in the first or 8 meV in the second, and that gain is counted. One that runs out of steps may have up to 50 meV left. The size correction (after Kumagai and Oba) uses a static permittivity of 9.6 to 9.7 by axis. Of two sites it is on the one that is lowest at a charge of −2, by 0.10 eV in PBEsol. Its other charges were started only there, and on another site its levels may differ.", "At a charge of 0 or above, the vacancy's holes can bond the anions around it in many ways. So further starting structures brought those anions together, or moved one towards the empty site. The most promising new structures, if any, were also relaxed in r²SCAN+rVV10, and count where it finds them clearly lower. A still lower one isn't ruled out.", "The remaining notes are on the crystal's structure and ground state.", "The gap in r²SCAN+rVV10 is typically 20 to 30% too narrow, by our tests.", "With spin–orbit coupling a gap in r²SCAN+rVV10 is usually too narrow, so it needn't be nearer the real one than the gap without."], "caution": "Some of these results are doubtful; see the notes after them.", "values": {"host_band_gap_eV": 1.86, "stable_charges": [2, 0, -2], "further_charges_may_be_stable": true, "transition_levels": [{"charges": "+2/0", "above_valence_band_eV": 0.36, "below_conduction_band_eV": 1.5}, {"charges": "0/-2", "above_valence_band_eV": 0.64, "below_conduction_band_eV": 1.22}]}, "structure": {"cell": {"a": 4.602, "c": 32.477}, "sites": [["Mg", "2a", 0, 0, 0], ["Cd", "4e", 0, 0, 0.1997], ["Cd", "4e", 0, 0, 0.4009], ["Te", "2c", 0, 0.5, 0.25], ["Te", "4f", 0, 0.5, 0.0484], ["Te", "4f", 0, 0.5, 0.6494]], "relaxed_in": "r²SCAN+rVV10", "starting_structure": "a calculated one, made by putting other elements into a structure from the Materials Project or the Crystallography Open Database and relaxing it with the learned potential PET-OMat"}, "ground_state": {"method": "r²SCAN+rVV10", "program": "our DFT code", "energy_above_hull_meV_per_atom": 1, "magnetic_order": "none"}, "notes_on_the_results": {"notes": ["VASP then ran HSE06 on seven of the defect's structures and on the perfect cell, with the atoms held. Those are the states that were stable in r²SCAN or might become so, and the hybrid hasn't tested any other charge. The valence-band top is the perfect cell's highest level, moved by r²SCAN's step from its k-point to the true top, and the gap of 1.9 eV is HSE06's by our DFT code. These values leave out spin–orbit coupling, which narrows the ground state's gap by 0.25 eV.", "A hybrid can put a charge's structures and spins in another order than r²SCAN+rVV10 does, and tends to favour bonds between anions. So any other one that r²SCAN+rVV10 had relaxed was to be repeated too, if by r²SCAN+rVV10's differences of energy it would come within 0.2 eV of being stable in HSE06, within 0.5 eV at a charge that HSE06 hadn't yet run, or within 0.8 eV where it has more such bonds than r²SCAN+rVV10's choice. That added two runs, at a charge of +2 and 0. For the charge of +2, a state with one more such bond lies 0.05 eV below the first one that HSE06 ran, and takes its place. r²SCAN+rVV10 had put it about as low as its own choice. One further state at a charge of +4 was left out, since r²SCAN+rVV10 holds its carriers only loosely. It may be stable all the same.", "As the Fermi level rises through the gap, the defect's charge goes from +2 to 0, then −2. (+2/0) lies 0.36 eV above the valence-band top and 1.50 eV below the conduction-band bottom. It takes more than one electron at once (negative U), and there the charge +1 lies 0.35 eV higher. (0/−2) lies 0.64 eV above the valence-band top and 1.22 eV below the conduction-band bottom. It takes more than one electron at once, but there the charge −1 lies 0.09 eV higher, so near that a negative U isn't shown.", "Counting from the valence-band top, the study from r²SCAN+rVV10's energies, in the same gap, has (+2/0) at 0.20 eV; (0/−1) unsettled at 0.29 eV; (−1/−2) at 0.70 eV. That study's energy at a charge of −1 isn't plain r²SCAN's, whose self-interaction tends to spread a carrier. The trapped hole's energy is taken from its orbital, as calculated in the same structure without that carrier.", "At a charge of −2, its 4 nearest Te (at first 2.82 Å away) move about 0.3 Å inwards. At a charge of 0, its 4 nearest Te (at first 2.82 Å away) move by 0.3 to 0.7 Å inwards, and two Te have formed a bond of 2.83 Å. At a charge of +2, one Te atom nearby moves 3.4 Å, into the empty site, and then has 3 Te at 2.92 to 2.98 Å.", "With self-interaction taken out, the study in r²SCAN traps a hole 0.70 eV from the valence-band top, at a charge of −1. Methods can differ by half an eV or more on such a carrier, even on one structure.", "At a charge of +2 it has in effect become Te on Cd's site beside a vacancy of Te. No barrier to that change was calculated, so a plain vacancy may persist, with other levels. Only the nearest neighbours are listed, so longer bonds may be left out."]}, "run_times": {"this_property": ["Our DFT code, r²SCAN single point, 2 runs (10 atoms): 7 s (25 k-points) and 15 s (128 k-points) on 4 vCPUs (Intel Xeon Platinum 8488C).", "Our DFT code, r²SCAN single point with band energies, 3 runs (10 atoms): from 10 s (25 k-points, bands at 3 k-points) to 24 s (25 k-points, bands at 49 k-points) on 4 vCPUs, summing to 45 s.", "Our DFT code, HSE06 single point (10 atoms, 25 k-points): 37 s on 16 vCPUs (AMD EPYC).", "Our DFT code, r²SCAN DFPT Γ-point phonons, permittivity and Born charges with their ground state (10 atoms, 49 k-points, 200-point k-mesh for the density and further k-points of its own for the field's response): 3.2 min on 4 vCPUs (AMD EPYC 9R45).", "pydefect, finite-size charge corrections, 48 runs: 2 to 5 s each on 4 vCPUs, summing to 2.0 min.", "Its runs, timed or not, include those on the perfect crystal, and the semilocal search for the defect's structures."]}}